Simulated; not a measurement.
{"formula": "C27H29NO6S", "space_group": "P1", "property": "band gap under pressure", "method": {"name": "r²SCAN+rVV10, from cells of slightly less and more volume with the shape and atoms relaxed, at 0 K", "program": "dft", "known_error": "In our tests of r²SCAN on nine mostly stiff crystals without moments, the gap's dE/d ln V was on average 1.0 eV from the measured one and its dE/dP 7 meV per GPa, though a soft crystal's error per GPa can be many times that."}, "notes": ["Its molecules, chains or layers are only weakly bound to one another, so the modulus, and any slope per GPa, is rough.", "The remaining notes are on the crystal's structure and ground state.", "In a crystal of molecules, the gap in r²SCAN+rVV10 was typically 35 to 45% narrower than by G₀W₀ in our tests."], "caution": "Some of these results are doubtful; see the notes after them.", "values": {"gap_slope_with_pressure_meV_per_GPa": 13.9, "gap_slope_with_log_volume_eV": -0.17, "least_direct_gap_slope_with_log_volume_eV": -0.26, "hydrostatic_bulk_modulus_GPa": 12.5}, "structure": {"cell": {"a": 5.665, "b": 8.116, "c": 12.896, "alpha": 89.5, "beta": 79.7, "gamma": 80.24}, "sites": [["C", "1a", 0, 0, 0], ["C", "1a", -0.0041, 0.5889, 0.4776], ["C", "1a", 0.0436, 0.8377, 0.9576], ["C", "1a", 0.0564, 0.5486, 0.2612], ["C", "1a", 0.1405, 0.0393, 0.0826], ["C", "1a", 0.1163, 1.0014, 0.6062], ["C", "1a", 0.2019, 0.4278, 0.3271], ["C", "1a", 0.183, 0.0188, 0.4983], ["C", "1a", 0.2476, 0.2545, 0.2768], ["C", "1a", 0.2524, 0.0558, 0.675], ["C", "1a", 0.3123, 0.2601, 0.1536], ["C", "1a", 0.3662, 0.431, 0.1162], ["C", "1a", 0.3854, 0.0928, 0.4604], ["C", "1a", 0.4537, 0.1298, 0.6359], ["C", "1a", 0.4524, 0.6261, 0.7008], ["C", "1a", 0.5208, 0.1503, 0.528], ["C", "1a", 0.5459, 0.5174, 0.7731], ["C", "1a", 0.5981, 0.6536, 0.6056], ["C", "1a", 0.662, 0.6015, 0.0892], ["C", "1a", 0.6854, 0.0736, 0.8947], ["C", "1a", 0.7278, 0.9113, 0.8539], ["C", "1a", 0.7872, 0.4366, 0.7504], ["C", "1a", 0.8229, 0.1183, 0.966], ["C", "1a", 0.838, 0.5712, 0.5824], ["C", "1a", 0.9102, 0.794, 0.8849], ["C", "1a", 0.9325, 0.4635, 0.6552], ["C", "1a", 1.0003, 0.7195, 0.3148], ["H", "1a", -0.0418, 0.272, 0.1344], ["H", "1a", -0.0407, 0.944, 0.6367], ["H", "1a", 0.0767, 0.9759, 0.1557], ["H", "1a", 0.0816, 0.2006, 0.2982], ["H", "1a", 0.0788, 0.975, 0.4445], ["H", "1a", 0.1195, 0.3996, 0.6365], ["H", "1a", 0.1716, 0.7651, 0.3164], ["H", "1a", 0.1695, 0.6284, 0.4859], ["H", "1a", 0.1819, 0.7451, 0.9834], ["H", "1a", 0.1998, 0.0402, 0.7592], ["H", "1a", 0.332, 0.9834, 0.0575], ["H", "1a", 0.2656, 0.6904, 0.7185], ["H", "1a", 0.3736, 0.4703, 0.3332], ["H", "1a", 0.3731, 0.4336, 0.0306], ["H", "1a", 0.4795, 0.1717, 0.1259], ["H", "1a", 0.4306, 0.496, 0.8471], ["H", "1a", 0.5595, 0.1735, 0.6889], ["H", "1a", 0.5265, 0.7385, 0.5492], ["H", "1a", 0.5624, 0.7147, 0.1324], ["H", "1a", 0.6274, 0.6062, 0.0082], ["H", "1a", 0.5424, 0.1661, 0.8721], ["H", "1a", 0.6758, 0.2093, 0.4967], ["H", "1a", 0.6206, 0.8753, 0.7989], ["H", "1a", 0.8558, 0.5929, 0.0877], ["H", "1a", 0.7917, 0.2459, 0.9963], ["H", "1a", 0.8624, 0.3519, 0.8063], ["H", "1a", 0.8835, 0.8079, 0.2741], ["H", "1a", 0.8851, 0.5029, 0.2593], ["H", "1a", 0.9445, 0.6672, 0.8533], ["O", "1a", 0.0532, 0.4269, 0.4286], ["O", "1a", 0.1808, 0.5653, 0.1566], ["O", "1a", 0.4734, 0.9479, 0.2741], ["O", "1a", 0.591, 0.4544, 0.1386], ["O", "1a", 0.7055, 0.1719, 0.3042], ["O", "1a", 0.8685, 0.7069, 0.4187], ["N", "1a", 0.1283, 0.2177, 0.0986], ["S", "1a", 0.4788, 0.1072, 0.3228]], "relaxed_in": "r²SCAN+rVV10", "starting_structure": "a measured one from the Crystallography Open Database"}, "ground_state": {"method": "r²SCAN+rVV10", "program": "dft", "energy_above_hull_meV_per_atom": 219, "band_gap_eV": 3.37, "magnetic_order": "none"}, "notes_on_the_results": {"notes": ["With 2% less and more volume (steps of 0.02 in ln V), and the shape and atoms relaxed, the pressure changes by +0.28 and −0.23 GPa, which is a bulk modulus of 12.5 GPa. Each 1% of volume changes a by 0.24%, b by 0.41% and c by 0.36%, and the angles too.", "The r²SCAN+rVV10 gap changes by +4 meV when squeezed and by −3 meV when stretched, so dE/d ln V is −0.17 eV and dE/dP is 13.9 meV per GPa.", "The least direct gap changes by +6 meV when squeezed and by −5 meV when stretched, so its dE/d ln V is −0.26 eV and its dE/dP is 20.7 meV per GPa.", "A slope of under 1 eV in the volume is within the method's error, so even its sign is unsure.", "The remaining notes are on the crystal's structure and ground state.", "Its volume ends 6% smaller than in the measured structure from which it began. The calculation leaves out thermal and zero-point expansion."]}, "run_times": {"this_property": ["r²SCAN+rVV10 relaxation in a fixed cell, 11 runs (64 atoms, 80 k-points): from 64 s (1 step) to 5.8 min (9 steps) on 16 vCPUs (Intel Xeon), summing to 35 min.", "r²SCAN+rVV10 single point with band energies, 3 runs (64 atoms, 18 k-points, bands at 60 k-points): 49 s to 3.0 min each on 16 vCPUs (Intel Xeon), summing to 4.6 min.", "Together these used 11 vCPU-hours."]}}